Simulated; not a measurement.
{"molecule": "Ru(CO)2(N2)", "what": "The cross section and rate for the ionisation of dicarbonyl(dinitrogen)ruthenium by electrons, with its polarisability, in the gas", "formula": "C2N2O2Ru", "ligands": {"CO": "carbonyl", "N2": "dinitrogen"}, "about": "Each species is calculated as one molecule in vacuum, in its lowest form found. Molecules are chosen to fill series, and some have never been made.", "series": ["The ions of M(CO)2(N2), in the gas", "The ions of Ru(CO)2L (L neutral), in the gas", "The ions of Ru(CO)ₙ(N2), in the gas"], "method": {"structure": "The lowest form found of the neutral, a singlet, from starts that the learned potential OrbMol-v2 proposed. It was relaxed in ωB97X-D3(BJ), in PySCF.", "cross_section": "The binary-encounter-Bethe (BEB) model of Kim and Rudd (Phys. Rev. A 50, 3954), a formula with no fitted constant, on the binding and kinetic energies of Hartree–Fock orbitals from PySCF 2.15.1. Those are in def2-TZVP. The level with the largest share (99%) of the orbital that ωB97X-D3(BJ)'s ion lacks is moved to ωB97M-V's vertical ionisation energy, as is any that lies above that, and the others keep Hartree–Fock's energies, which are often too deep. The rates depend strongly on those levels, so they're rougher than the peak. It's the total over all the ions that a collision gives, but leaves out excitation followed by autoionisation. Orbitals of like energies are listed together. Atoms beyond Ne have that basis uncontracted, and SBKJC core potentials, after Huo and Kim (Chem. Phys. Lett. 319, 576). Ionisation from those cores is left out.", "on_G₀W₀'s_levels": "The same sum, on ωB97X-D3(BJ)'s orbitals in that basis, with their binding energies from PySCF's G₀W₀ (density-fitted, by analytic continuation), and with no level moved. Each estimates a band of the photoelectron spectrum, without spin–orbit coupling, though beyond about 20 eV a real band often breaks up into satellites. Levels that DFT puts deeper than 40 eV only keep DFT's energies, and are marked so. A level's make-up is Löwdin's, in the free atoms' orbitals.", "dipole_and_polarisability": "ωB97M-V without its VV10 term, in PySCF, with all electrons in x2c-TZVPPall and diffuse functions. The polarisability is the electronic part alone, from the dipole in small static fields."}, "checks_against_measurements": ["On 1 measured peak cross section of a transition metal's compound, BEB on Hartree–Fock's levels is off by 0.30 Å² (2.0%), but that is too few to judge. BEB on G₀W₀'s levels is off by 9.7%.", "The rates, and the cross sections away from the peak, aren't checked.", "On 23 measured first photoelectron bands of transition metals' compounds (mostly closed shells), G₀W₀ is off by a mean of 0.25 eV (2.6%) and at most 0.7 eV, which passes the limit of 5% that was set beforehand. Their deeper levels aren't checked.", "On 16 measured polarisabilities (of hydrides, halides, three metallocenes and OsO4), ωB97M-V is off by a mean of 0.31 Å³ (3.6%), which passes the limit of 6% that was set beforehand, as do its trends. It had no case like this one, so this counts as unchecked."], "vertical_ionisation_energy_eV": {"ωB97M-V": 7.21, "PBE0-D3(BJ)": 7.38, "r²SCAN-D4": 7.52, "B2GP-PLYP-D3(BJ)": 7.69, "CCSD(T)": 7.49}, "Hartree–Fock_orbitals_[binding_eV,kinetic_eV,electrons]": [[8.2, 55.6, 2, "moved to the ionisation energy"], [9.4, 60.4, 4], [10.6, 60.7, 2], [16.1, 55.6, 2], [16.7, 53.0, 4], [17.0, 52.6, 4], [17.5, 51.0, 2], [18.3, 44.2, 4], [19.2, 56.4, 2], [21.0, 68.9, 2], [21.5, 68.2, 2], [23.5, 60.4, 2], [40.2, 77.2, 4], [41.4, 69.8, 2], [58.9, 59.1, 6], [86.1, 36.9, 2], [309.0, 436.2, 4], [428.1, 602.1, 4], [561.2, 794.4, 4]], "BEB_cross_section_Å²": {"8 eV": 0.15, "10 eV": 0.662, "12 eV": 1.53, "15 eV": 2.74, "20 eV": 4.87, "30 eV": 8.92, "50 eV": 12.6, "70 eV": 13.8, "100 eV": 13.9, "200 eV": 11.7, "500 eV": 7.25, "1000 eV": 4.49}, "its_peak": {"eV": 87, "Å²": 14.0}, "BEB_rate_coefficient_for_Maxwellian_electrons_m³_per_s": {"kT = 2 eV": {"value": 8.1e-16, "with_the_methods'_highest_and_lowest_ionisation_energies": [6.6e-16, 8.1e-16]}, "kT = 3 eV": {"value": 4.4e-15, "with_the_methods'_highest_and_lowest_ionisation_energies": [3.9e-15, 4.4e-15]}, "kT = 5 eV": {"value": 2.1e-14, "with_the_methods'_highest_and_lowest_ionisation_energies": [2e-14, 2.1e-14]}, "kT = 10 eV": {"value": 9.6e-14, "with_the_methods'_highest_and_lowest_ionisation_energies": [9.2e-14, 9.6e-14]}}, "on_G₀W₀'s_levels": {"G₀W₀_levels_[binding_eV,kinetic_eV,electrons,make-up]": [[7.1, 55.1, 2, "79% Ru 4d"], [8.4, 61.2, 4, "80% Ru 4d"], [9.6, 61.6, 2, "72% Ru 4d, 20% O 2p"], [14.6, 57.4, 2, "49% O 2p, 20% C 2p"], [15.0, 54.6, 4, "50% O 2p, 26% C 2p"], [15.4, 54.0, 4, "51% O 2p, 29% C 2p"], [15.8, 51.1, 2, "53% O 2p, 33% C 2p"], [16.7, 57.4, 2, "51% N 2p, 27% N 2s"], [17.3, 46.4, 4, "92% N 2p"], [18.4, 67.7, 4, "44% O 2p, 22% C 2s"], [20.5, 60.5, 2, "44% N 2s, 41% N 2p"], [34.1, 78.4, 4, "57% O 2s"], [35.5, 71.0, 2, "68% N 2s, 29% N 2p"], [51.4, 60.2, 2, "99% Ru 4p", "DFT's"], [52.8, 59.5, 4, "97% Ru 4p", "DFT's"], [75.8, 37.3, 2, "95% Ru 4s", "DFT's"], [282.6, 435.4, 4, "99% C 1s", "DFT's"], [396.2, 601.2, 4, "100% N 1s", "DFT's"], [524.6, 793.7, 4, "100% O 1s", "DFT's"]], "BEB_cross_section_Å²": {"8 eV": 0.188, "10 eV": 1.06, "12 eV": 2.13, "15 eV": 3.49, "20 eV": 6.42, "30 eV": 11.0, "50 eV": 15.0, "70 eV": 16.2, "100 eV": 16.1, "200 eV": 13.4, "500 eV": 8.21, "1000 eV": 5.06}, "its_peak": {"eV": 82, "Å²": 16.3}, "BEB_rate_coefficient_for_Maxwellian_electrons_m³_per_s": {"kT = 2 eV": 1.1e-15, "kT = 3 eV": 6e-15, "kT = 5 eV": 2.8e-14, "kT = 10 eV": 1.2e-13}, "agreement": "Its first level, at 7.07 eV, is 2% below ωB97M-V's vertical ionisation energy without its spin–orbit shift. Its peak is 17% above that on Hartree–Fock's levels, and its rate at kT = 3 eV is 36% above theirs."}, "in_ωB97M-V": {"dipole_moment_D": 3.8, "mean_polarisability_Å³": 13.4}, "atoms_in_ωB97X-D3(BJ)_Å": "Ru 0.000 0.000 0.000; C 1.238 0.012 -1.395; O 1.994 0.040 -2.251; C -0.121 1.775 -0.243; O -0.201 2.912 -0.395; N -1.375 0.015 1.541; N -2.104 0.042 2.357", "run_times": ["ωB97X-D3(BJ) relaxations of a neutral species, with its vibrations, and its single points in four functionals and with spin–orbit coupling, and its ions at that structure, its Hartree–Fock orbitals and its dipole in small fields, in PySCF (7 atoms): 1,448 s on 8 vCPUs (AMD EPYC).", "a repeat of a neutral's Hartree–Fock orbitals, in PySCF (7 atoms): 12 s on 16 vCPUs (AMD EPYC).", "ωB97X-D3(BJ) single points of a neutral and its cation, with the neutral's Hartree–Fock orbitals and G0W0 levels, in PySCF (7 atoms): 91 s on 4 vCPUs (Intel Xeon)."]}